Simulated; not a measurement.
{"formula": "LiBaLaBr6", "space_group": "P-31c", "property": "effective masses", "method": {"name": "r²SCAN+rVV10 without spin–orbit coupling or phonons, as the bare bands' conductivity masses, averaged over each edge's carriers at 300 K", "program": "The DFT code and BoltzTraP2 26.3.1"}, "notes": ["A carrier's mass is the harmonic mean over directions.", "The distance to the next band is the least at one k-point, among the states within 0.1 eV of the edge.", "Values are capped at 50 mₑ. A heavier mass is only rough, and the interpolation's noise can make it far too light.", "Coordinates of k are in the reciprocal axes of the conventional cell.", "The remaining notes are on the crystal's structure and ground state.", "The gap of a halide in r²SCAN+rVV10 is typically 25 to 35% too narrow, by our tests."], "caution": "Some of these results are doubtful; see the notes after them.", "structure": {"cell": {"a": 7.294, "c": 13.772}, "sites": [["Li", "2c", "1/3", "2/3", 0.25], ["Ba", "2b", 0, 0, 0], ["La", "2d", "2/3", "1/3", 0.25], ["Br", "12i", 0.0193, 0.3723, 0.1316]], "relaxed_in": "r²SCAN+rVV10", "starting_structure": "a calculated one from the Alexandria database"}, "values": {"electron_mass_mₑ": "over 50", "electron_masses_by_direction_mₑ": {"in the ab plane": "over 50", "along c": "over 50"}, "electron_density_of_states_mass_mₑ": 45, "effective_density_of_conduction_states_at_300_K_per_cm3": 7.7e+21, "conduction_bottom_at": "M", "distance_to_the_next_conduction_band_eV": 0.0, "hole_mass_mₑ": 5.5, "hole_masses_by_direction_mₑ": {"in the ab plane": 17, "along c": 2.3}, "hole_density_of_states_mass_mₑ": 12, "effective_density_of_valence_states_at_300_K_per_cm3": 1e+21, "valence_top_at": "near k = (0.17, 0.11, 0)", "distance_to_the_next_valence_band_eV": 0.0}, "ground_state": {"method": "r²SCAN+rVV10", "program": "dft", "energy_above_hull_meV_per_atom": 90, "magnetic_order": "none"}, "notes_on_the_results": {"notes": ["The conduction band comes within 0.02 eV of its bottom at a point near k = (0.17, 0.11, 0) too.", "Electrons, whose edge lies at M: 910 mₑ in the ab plane and 660 along c, with a harmonic mean of 810. Their band comes within 0.02 eV of that edge at a point near k = (0.17, 0.11, 0), where the gap counts as direct. Their density-of-states mass, with all bands and valleys, is 45.4 mₑ. Two bands meet at the edge, to within 5 meV.", "HSE06 puts the conduction bottom near k = (0.67, −0.33, 0.33), so the electrons' masses may differ from these.", "With spin–orbit coupling the valence top is at Γ, so the holes' masses may differ from these.", "A check of the slopes at some points suggests that the interpolation makes the electrons about 10% too heavy."], "on_the_method": {"known_error": "We have no test on bands as narrow as its electrons' and holes', whose masses depend strongly on the functional, and whose real carriers often hop as small polarons."}}, "run_times": {"this_property": ["r²SCAN+rVV10 single point with band energies, 6 runs (18 atoms, 32 k-points): from 5 s (bands at 17 k-points) to 41 s (bands at 320 k-points) on 16 vCPUs, summing to 2.2 min.", "r²SCAN+rVV10 single point with band energies (18 atoms, 32 k-points, bands at 1 k-point): 14 s on 4 vCPUs (Intel Xeon).", "BoltzTraP2, band interpolation and Boltzmann transport (18 atoms, 30 bands, 309 irreducible k-points): 19 s on 4 vCPUs (AMD EPYC).", "Together these used 38 vCPU-minutes."]}}